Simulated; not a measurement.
{"formula": "BaSr2Zn2Ge2", "space_group": "R-3m", "property": "electric field gradients and quadrupole couplings", "method": {"name": "r²SCAN+rVV10", "program": "dft", "known_error": "These runs use the DFT code's usual PAW data, as the ground state did."}, "notes": ["The gradients are for atoms at rest. Vzz is the tensor's principal value of largest size. A coupling is the size of eQVzz/h, for the isotope's tabulated quadrupole moment Q (Stone, IAEA, INDC(NDS)-0833, 2021).", "The gradients are those of the magnetic state, whose order, uneven filling of the orbitals or slight distortion can give a site a gradient or an asymmetry that the structure's symmetry forbids. Where it makes a site's atoms differ, the largest is given. An NQR line leaves out the hyperfine field of that order, which would split it."], "caution": "Some of these results are doubtful; see the notes after them.", "structure": {"cell": {"a": 4.354, "c": 38.969}, "sites": [["Ba", "3a", 0, 0, 0], ["Sr", "6c", 0, 0, 0.1182], ["Zn", "6c", 0, 0, 0.3965], ["Ge", "6c", 0, 0, 0.2702]], "relaxed_in": "r²SCAN+rVV10", "starting_structure": "a calculated one from the Alexandria database"}, "values": {"sites": {"Ba": {"Vzz_1e21_V_per_m2": -5.57, "asymmetry": 0.0, "isotope": "137Ba", "quadrupole_coupling_size_MHz": 31.8, "highest_NQR_line_MHz": 15.9}, "Sr": {"Vzz_1e21_V_per_m2": -0.97, "asymmetry": 0.0, "isotope": "87Sr", "quadrupole_coupling_size_MHz": 7.16, "highest_NQR_line_MHz": 1.19}, "Zn": {"Vzz_1e21_V_per_m2": 9.4, "asymmetry": 0.0, "Vzz_axis": "along c", "isotope": "67Zn", "quadrupole_coupling_size_MHz": 27.7, "highest_NQR_line_MHz": 8.32}, "Ge": {"Vzz_1e21_V_per_m2": -2.01, "asymmetry": 0.0, "isotope": "73Ge", "quadrupole_coupling_size_MHz": 9.54, "highest_NQR_line_MHz": 1.59}}}, "ground_state": {"method": "r²SCAN+rVV10", "program": "dft", "energy_above_hull_meV_per_atom": 67, "magnetic_order": "ferromagnetic", "kind_of_order_is_decided_in_this_method": false}, "notes_on_the_results": {"notes": ["At Ba, Sr and Ge, a coarser mesh of k-points may change the gradient by up to a quarter, or by 0.04 × 10²¹ V/m² where it is small.", "The remaining notes are on the crystal's structure and ground state.", "The magnetic order is undecided, since no order with opposed spins was tried. DFT often gives a metal weak moments that the real one lacks, so this one's may not be real."]}, "run_times": {"this_property": ["r²SCAN+rVV10 single point with electric field gradients (7 atoms, 2,000 k-points, spin-polarised): 70 s on 16 vCPUs (Intel Xeon).", "r²SCAN+rVV10 single point with electric field gradients on a coarser k-mesh as a check (7 atoms, 1,024 k-points, spin-polarised): 1.7 min on 4 vCPUs (Intel Xeon).", "Together these used 26 vCPU-minutes."]}}